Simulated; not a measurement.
{"series": "A free film of a compound in the phase tetragonal (P4₂/nmc) with (101) faces, 6 layers of cations thick, at its crystal's own lattice, with 2 × (H2O taken up) on each face of the cell, doped with 1 × (1 Ti for the host's cation) in the cell", "what_changes": "the compound", "about": "These values are gathered from the members' own records, and the series may have further members that aren't given here. A pair of members is compared in the methods that have both. The methods disagree on it if two put it in opposite orders, each by more than any stated margin, and it's otherwise too close to tell if one is within that margin. Signs are counted likewise. A percentage is null where the mean size is within the margin. Agreement between methods doesn't show that they're right.", "quantities": [{"quantity": "the segregation energy from the middle to the top layer, in eV for each atom of the first-named dopant", "methods_and_checks": ["Single points, in VASP unless another code is named, on r²SCAN+rVV10 structures that the learned potential PET-MAD searched, at 0 K with static nuclei. One-shot HSE06 is HSE06's energy and levels on r²SCAN+rVV10's orbitals, without self-consistency. Each member is in the lowest form that was found to keep its phase and its dopants' depth, and their sites in those needn't be alike. r²SCAN+rVV10's segregation energies, against 4 estimated from annealed surfaces (Y in ZrO2 and Al2O3, Ca in MgO and Mg in Al2O3): 143% off on average (our mark is 50%), and 3 are too large in size; 4 of 4 have the right sign. This missed our marks. Their trends across dopants, and the solution energies, are unchecked. A search with twice the effort, from another seed, found a lower form, by over 0.05 eV a cell, in 3 of 35 of the dopants' depths that keep their phase. The largest gain was 1.05 eV a cell, or 70% of their mean solution energy."], "members": [{"member": "HfO2", "note": "The film leaves its phase with the dopants in the top layer, so no value here counts from that. The undoped film may have such a lower form too, whether or not its own record has found one, so this doesn't show that the dopants cause it."}, {"member": "ZrO2", "r²SCAN+rVV10": -0.458, "r²SCAN": -0.449, "PBEsol": -0.5, "LDA": -0.555, "one-shot HSE06": -0.507}, {"member": "Hf0.5Zr0.5O2", "note": "Its record lists doubts.", "r²SCAN+rVV10": -0.332, "r²SCAN": -0.371, "PBEsol": -0.19, "LDA": 0.006, "one-shot HSE06": -0.359}], "agreement": {"margin": 0.03, "all methods": {"on_each_member's_sign": {"agree": 1, "disagree": 0, "too_close_to_tell": 1}, "on_each_pair's_order": {"agree": 1, "disagree": 0}}, "r²SCAN against r²SCAN+rVV10": {"on_each_member's_sign": {"agree": 2, "disagree": 0}, "on_each_pair's_order": {"agree": 1, "disagree": 0}, "mean_difference": -0.015, "mean_absolute_difference_as_percent_of_the_mean_size": 6.1, "mean_absolute_difference_in_changes_between_members_as_percent_of_their_mean_size": 38.1}, "PBEsol against r²SCAN+rVV10": {"on_each_member's_sign": {"agree": 2, "disagree": 0}, "on_each_pair's_order": {"agree": 1, "disagree": 0}, "mean_difference": 0.05, "mean_absolute_difference_as_percent_of_the_mean_size": 23.3, "mean_absolute_difference_in_changes_between_members_as_percent_of_their_mean_size": 146.0}, "LDA against r²SCAN+rVV10": {"on_each_member's_sign": {"agree": 1, "disagree": 0, "too_close_to_tell": 1}, "on_each_pair's_order": {"agree": 1, "disagree": 0}, "mean_difference": 0.12, "mean_absolute_difference_as_percent_of_the_mean_size": 55.1, "mean_absolute_difference_in_changes_between_members_as_percent_of_their_mean_size": 345.2}, "one-shot HSE06 against r²SCAN+rVV10": {"on_each_member's_sign": {"agree": 2, "disagree": 0}, "on_each_pair's_order": {"agree": 1, "disagree": 0}, "mean_difference": -0.038, "mean_absolute_difference_as_percent_of_the_mean_size": 9.6, "mean_absolute_difference_in_changes_between_members_as_percent_of_their_mean_size": 17.5}}}, {"quantity": "the segregation energy from the middle to the second layer, in eV for each atom of the first-named dopant", "methods_and_checks": ["Single points, in VASP unless another code is named, on r²SCAN+rVV10 structures that the learned potential PET-MAD searched, at 0 K with static nuclei. One-shot HSE06 is HSE06's energy and levels on r²SCAN+rVV10's orbitals, without self-consistency. Each member is in the lowest form that was found to keep its phase and its dopants' depth, and their sites in those needn't be alike. r²SCAN+rVV10's segregation energies, against 4 estimated from annealed surfaces (Y in ZrO2 and Al2O3, Ca in MgO and Mg in Al2O3): 143% off on average (our mark is 50%), and 3 are too large in size; 4 of 4 have the right sign. This missed our marks. Their trends across dopants, and the solution energies, are unchecked. A search with twice the effort, from another seed, found a lower form, by over 0.05 eV a cell, in 3 of 35 of the dopants' depths that keep their phase. The largest gain was 1.05 eV a cell, or 70% of their mean solution energy."], "members": [{"member": "HfO2", "note": "The film leaves its phase with the dopants in the top layer, so no value here counts from that. The undoped film may have such a lower form too, whether or not its own record has found one, so this doesn't show that the dopants cause it.", "r²SCAN+rVV10": -0.149, "r²SCAN": -0.176, "PBEsol": -0.133, "LDA": -0.073, "one-shot HSE06": -0.184}, {"member": "ZrO2", "r²SCAN+rVV10": -0.128, "r²SCAN": -0.076, "PBEsol": -0.351, "LDA": -0.577, "one-shot HSE06": -0.158}, {"member": "Hf0.5Zr0.5O2", "note": "Its record lists doubts.", "r²SCAN+rVV10": -0.169, "r²SCAN": -0.184, "PBEsol": -0.144, "LDA": -0.089, "one-shot HSE06": -0.181}], "agreement": {"margin": 0.03, "all methods": {"on_each_member's_sign": {"agree": 3, "disagree": 0}, "on_each_pair's_order": {"agree": 0, "disagree": 2, "too_close_to_tell": 1}}, "r²SCAN against r²SCAN+rVV10": {"on_each_member's_sign": {"agree": 3, "disagree": 0}, "on_each_pair's_order": {"agree": 1, "disagree": 0, "too_close_to_tell": 2}, "mean_difference": 0.00333, "mean_absolute_difference_as_percent_of_the_mean_size": 21.1, "mean_absolute_difference_in_changes_between_members_as_percent_of_their_mean_size": null}, "PBEsol against r²SCAN+rVV10": {"on_each_member's_sign": {"agree": 3, "disagree": 0}, "on_each_pair's_order": {"agree": 0, "disagree": 1, "too_close_to_tell": 2}, "mean_difference": -0.0607, "mean_absolute_difference_as_percent_of_the_mean_size": 59.2, "mean_absolute_difference_in_changes_between_members_as_percent_of_their_mean_size": null}, "LDA against r²SCAN+rVV10": {"on_each_member's_sign": {"agree": 3, "disagree": 0}, "on_each_pair's_order": {"agree": 0, "disagree": 1, "too_close_to_tell": 2}, "mean_difference": -0.0977, "mean_absolute_difference_as_percent_of_the_mean_size": 135.7, "mean_absolute_difference_in_changes_between_members_as_percent_of_their_mean_size": null}, "one-shot HSE06 against r²SCAN+rVV10": {"on_each_member's_sign": {"agree": 3, "disagree": 0}, "on_each_pair's_order": {"agree": 0, "disagree": 0, "too_close_to_tell": 3}, "mean_difference": -0.0257, "mean_absolute_difference_as_percent_of_the_mean_size": 17.3, "mean_absolute_difference_in_changes_between_members_as_percent_of_their_mean_size": null}}}, {"quantity": "the segregation energy from the second to the top layer, in eV for each atom of the first-named dopant", "methods_and_checks": ["Single points, in VASP unless another code is named, on r²SCAN+rVV10 structures that the learned potential PET-MAD searched, at 0 K with static nuclei. One-shot HSE06 is HSE06's energy and levels on r²SCAN+rVV10's orbitals, without self-consistency. Each member is in the lowest form that was found to keep its phase and its dopants' depth, and their sites in those needn't be alike. r²SCAN+rVV10's segregation energies, against 4 estimated from annealed surfaces (Y in ZrO2 and Al2O3, Ca in MgO and Mg in Al2O3): 143% off on average (our mark is 50%), and 3 are too large in size; 4 of 4 have the right sign. This missed our marks. Their trends across dopants, and the solution energies, are unchecked. A search with twice the effort, from another seed, found a lower form, by over 0.05 eV a cell, in 3 of 35 of the dopants' depths that keep their phase. The largest gain was 1.05 eV a cell, or 70% of their mean solution energy."], "members": [{"member": "HfO2", "note": "The film leaves its phase with the dopants in the top layer, so no value here counts from that. The undoped film may have such a lower form too, whether or not its own record has found one, so this doesn't show that the dopants cause it."}, {"member": "ZrO2", "r²SCAN+rVV10": -0.33, "r²SCAN": -0.373, "PBEsol": -0.15, "LDA": 0.022, "one-shot HSE06": -0.349}, {"member": "Hf0.5Zr0.5O2", "note": "Its record lists doubts.", "r²SCAN+rVV10": -0.163, "r²SCAN": -0.187, "PBEsol": -0.046, "LDA": 0.095, "one-shot HSE06": -0.178}], "agreement": {"margin": 0.03, "all methods": {"on_each_member's_sign": {"agree": 0, "disagree": 1, "too_close_to_tell": 1}, "on_each_pair's_order": {"agree": 1, "disagree": 0}}, "r²SCAN against r²SCAN+rVV10": {"on_each_member's_sign": {"agree": 2, "disagree": 0}, "on_each_pair's_order": {"agree": 1, "disagree": 0}, "mean_difference": -0.0335, "mean_absolute_difference_as_percent_of_the_mean_size": 13.6, "mean_absolute_difference_in_changes_between_members_as_percent_of_their_mean_size": 11.4}, "PBEsol against r²SCAN+rVV10": {"on_each_member's_sign": {"agree": 2, "disagree": 0}, "on_each_pair's_order": {"agree": 1, "disagree": 0}, "mean_difference": 0.149, "mean_absolute_difference_as_percent_of_the_mean_size": 60.2, "mean_absolute_difference_in_changes_between_members_as_percent_of_their_mean_size": 37.7}, "LDA against r²SCAN+rVV10": {"on_each_member's_sign": {"agree": 0, "disagree": 1, "too_close_to_tell": 1}, "on_each_pair's_order": {"agree": 1, "disagree": 0}, "mean_difference": 0.305, "mean_absolute_difference_as_percent_of_the_mean_size": 123.7, "mean_absolute_difference_in_changes_between_members_as_percent_of_their_mean_size": 56.3}, "one-shot HSE06 against r²SCAN+rVV10": {"on_each_member's_sign": {"agree": 2, "disagree": 0}, "on_each_pair's_order": {"agree": 1, "disagree": 0}, "mean_difference": -0.017, "mean_absolute_difference_as_percent_of_the_mean_size": 6.9, "mean_absolute_difference_in_changes_between_members_as_percent_of_their_mean_size": 2.4}}}, {"quantity": "the solution energy in the middle, against the dopants' and the host's own compounds, in eV for each atom of the first-named dopant", "methods_and_checks": ["Single points, in VASP unless another code is named, on r²SCAN+rVV10 structures that the learned potential PET-MAD searched, at 0 K with static nuclei. One-shot HSE06 is HSE06's energy and levels on r²SCAN+rVV10's orbitals, without self-consistency. Each member is in the lowest form that was found to keep its phase and its dopants' depth, and their sites in those needn't be alike. r²SCAN+rVV10's segregation energies, against 4 estimated from annealed surfaces (Y in ZrO2 and Al2O3, Ca in MgO and Mg in Al2O3): 143% off on average (our mark is 50%), and 3 are too large in size; 4 of 4 have the right sign. This missed our marks. Their trends across dopants, and the solution energies, are unchecked. A search with twice the effort, from another seed, found a lower form, by over 0.05 eV a cell, in 3 of 35 of the dopants' depths that keep their phase. The largest gain was 1.05 eV a cell, or 70% of their mean solution energy."], "members": [{"member": "HfO2", "note": "The film leaves its phase with the dopants in the top layer, so no value here counts from that. The undoped film may have such a lower form too, whether or not its own record has found one, so this doesn't show that the dopants cause it.", "r²SCAN+rVV10": 0.134, "r²SCAN": 0.144, "PBEsol": 0.112, "LDA": 0.095, "one-shot HSE06": 0.194}, {"member": "ZrO2", "r²SCAN+rVV10": 0.32, "r²SCAN": 0.31, "PBEsol": 0.278, "LDA": 0.315, "one-shot HSE06": 0.336}, {"member": "Hf0.5Zr0.5O2", "note": "Its record lists doubts.", "r²SCAN+rVV10": 0.175, "r²SCAN": 0.19, "PBEsol": 0.144, "LDA": 0.111, "one-shot HSE06": 0.237}], "agreement": {"margin": 0.03, "all methods": {"on_each_member's_sign": {"agree": 3, "disagree": 0}, "on_each_pair's_order": {"agree": 2, "disagree": 0, "too_close_to_tell": 1}}, "r²SCAN against r²SCAN+rVV10": {"on_each_member's_sign": {"agree": 3, "disagree": 0}, "on_each_pair's_order": {"agree": 3, "disagree": 0}, "mean_difference": 0.005, "mean_absolute_difference_as_percent_of_the_mean_size": 5.6, "mean_absolute_difference_in_changes_between_members_as_percent_of_their_mean_size": 13.4}, "PBEsol against r²SCAN+rVV10": {"on_each_member's_sign": {"agree": 3, "disagree": 0}, "on_each_pair's_order": {"agree": 3, "disagree": 0}, "mean_difference": -0.0317, "mean_absolute_difference_as_percent_of_the_mean_size": 15.1, "mean_absolute_difference_in_changes_between_members_as_percent_of_their_mean_size": 10.8}, "LDA against r²SCAN+rVV10": {"on_each_member's_sign": {"agree": 3, "disagree": 0}, "on_each_pair's_order": {"agree": 2, "disagree": 0, "too_close_to_tell": 1}, "mean_difference": -0.036, "mean_absolute_difference_as_percent_of_the_mean_size": 17.2, "mean_absolute_difference_in_changes_between_members_as_percent_of_their_mean_size": 31.7}, "one-shot HSE06 against r²SCAN+rVV10": {"on_each_member's_sign": {"agree": 3, "disagree": 0}, "on_each_pair's_order": {"agree": 3, "disagree": 0}, "mean_difference": 0.046, "mean_absolute_difference_as_percent_of_the_mean_size": 21.9, "mean_absolute_difference_in_changes_between_members_as_percent_of_their_mean_size": 24.7}}}, {"quantity": "the solution energy in the top layer, against the dopants' and the host's own compounds, in eV for each atom of the first-named dopant", "methods_and_checks": ["Single points, in VASP unless another code is named, on r²SCAN+rVV10 structures that the learned potential PET-MAD searched, at 0 K with static nuclei. One-shot HSE06 is HSE06's energy and levels on r²SCAN+rVV10's orbitals, without self-consistency. Each member is in the lowest form that was found to keep its phase and its dopants' depth, and their sites in those needn't be alike. r²SCAN+rVV10's segregation energies, against 4 estimated from annealed surfaces (Y in ZrO2 and Al2O3, Ca in MgO and Mg in Al2O3): 143% off on average (our mark is 50%), and 3 are too large in size; 4 of 4 have the right sign. This missed our marks. Their trends across dopants, and the solution energies, are unchecked. A search with twice the effort, from another seed, found a lower form, by over 0.05 eV a cell, in 3 of 35 of the dopants' depths that keep their phase. The largest gain was 1.05 eV a cell, or 70% of their mean solution energy."], "members": [{"member": "HfO2", "note": "The film leaves its phase with the dopants in the top layer, so no value here counts from that. The undoped film may have such a lower form too, whether or not its own record has found one, so this doesn't show that the dopants cause it."}, {"member": "ZrO2", "r²SCAN+rVV10": -0.138, "r²SCAN": -0.14, "PBEsol": -0.223, "LDA": -0.24, "one-shot HSE06": -0.171}, {"member": "Hf0.5Zr0.5O2", "note": "Its record lists doubts.", "r²SCAN+rVV10": -0.156, "r²SCAN": -0.181, "PBEsol": -0.046, "LDA": 0.117, "one-shot HSE06": -0.121}], "agreement": {"margin": 0.03, "all methods": {"on_each_member's_sign": {"agree": 1, "disagree": 1}, "on_each_pair's_order": {"agree": 0, "disagree": 1}}, "r²SCAN against r²SCAN+rVV10": {"on_each_member's_sign": {"agree": 2, "disagree": 0}, "on_each_pair's_order": {"agree": 0, "disagree": 0, "too_close_to_tell": 1}, "mean_difference": -0.0135, "mean_absolute_difference_as_percent_of_the_mean_size": 9.2, "mean_absolute_difference_in_changes_between_members_as_percent_of_their_mean_size": null}, "PBEsol against r²SCAN+rVV10": {"on_each_member's_sign": {"agree": 2, "disagree": 0}, "on_each_pair's_order": {"agree": 0, "disagree": 0, "too_close_to_tell": 1}, "mean_difference": 0.0125, "mean_absolute_difference_as_percent_of_the_mean_size": 66.3, "mean_absolute_difference_in_changes_between_members_as_percent_of_their_mean_size": null}, "LDA against r²SCAN+rVV10": {"on_each_member's_sign": {"agree": 1, "disagree": 1}, "on_each_pair's_order": {"agree": 0, "disagree": 0, "too_close_to_tell": 1}, "mean_difference": 0.0855, "mean_absolute_difference_as_percent_of_the_mean_size": 127.6, "mean_absolute_difference_in_changes_between_members_as_percent_of_their_mean_size": null}, "one-shot HSE06 against r²SCAN+rVV10": {"on_each_member's_sign": {"agree": 2, "disagree": 0}, "on_each_pair's_order": {"agree": 0, "disagree": 0, "too_close_to_tell": 1}, "mean_difference": 0.001, "mean_absolute_difference_as_percent_of_the_mean_size": 23.1, "mean_absolute_difference_in_changes_between_members_as_percent_of_their_mean_size": null}}}, {"quantity": "the change in the top's vacuum level over the bottom's, with the dopants in the top layer, in eV", "methods_and_checks": ["Single points, in VASP unless another code is named, on r²SCAN+rVV10 structures that the learned potential PET-MAD searched, at 0 K with static nuclei. One-shot HSE06 is HSE06's energy and levels on r²SCAN+rVV10's orbitals, without self-consistency. Each member is in the lowest form that was found to keep its phase and its dopants' depth, and their sites in those needn't be alike. It hasn't been checked against measurements. A search with twice the effort, from another seed, found a lower form, by over 0.05 eV a cell, in 3 of 35 of the dopants' depths that keep their phase. The largest gain was 1.05 eV a cell, or 70% of their mean solution energy. With hydrogen on the faces, the levels depend on which of several nearly tied arrangements is lowest. In 33 of our first 94 watered films with several forms, those within 0.1 eV of each other differed by over 0.5 eV in the vacuum's step, and by up to 1.9 eV, or 30% of an ionisation energy. A doped film often has several nearly tied forms, and which is lowest can change the vacuum's step by 1 eV, or as much as its whole size."], "members": [{"member": "HfO2", "note": "The film leaves its phase with the dopants in the top layer, so no value here counts from that. The undoped film may have such a lower form too, whether or not its own record has found one, so this doesn't show that the dopants cause it."}, {"member": "ZrO2", "r²SCAN+rVV10": 0.24, "r²SCAN": 0.24, "PBEsol": 0.23, "LDA": 0.24}, {"member": "Hf0.5Zr0.5O2", "note": "Its record lists doubts.", "r²SCAN+rVV10": -0.15, "r²SCAN": -0.15, "PBEsol": -0.12, "LDA": -0.13}], "agreement": {"margin": 0.05, "all methods": {"on_each_member's_sign": {"agree": 2, "disagree": 0}, "on_each_pair's_order": {"agree": 1, "disagree": 0}}, "r²SCAN against r²SCAN+rVV10": {"on_each_member's_sign": {"agree": 2, "disagree": 0}, "on_each_pair's_order": {"agree": 1, "disagree": 0}, "mean_difference": 0.0, "mean_absolute_difference_as_percent_of_the_mean_size": 0.0, "mean_absolute_difference_in_changes_between_members_as_percent_of_their_mean_size": 0.0}, "PBEsol against r²SCAN+rVV10": {"on_each_member's_sign": {"agree": 2, "disagree": 0}, "on_each_pair's_order": {"agree": 1, "disagree": 0}, "mean_difference": 0.01, "mean_absolute_difference_as_percent_of_the_mean_size": 10.3, "mean_absolute_difference_in_changes_between_members_as_percent_of_their_mean_size": 10.3}, "LDA against r²SCAN+rVV10": {"on_each_member's_sign": {"agree": 2, "disagree": 0}, "on_each_pair's_order": {"agree": 1, "disagree": 0}, "mean_difference": 0.01, "mean_absolute_difference_as_percent_of_the_mean_size": 5.1, "mean_absolute_difference_in_changes_between_members_as_percent_of_their_mean_size": 5.1}}}]}